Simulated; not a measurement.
{"formula": "Ca2Ag2Ge", "space_group": "C2/m", "property": "relaxed structure and formation energy", "method": {"name": "r²SCAN", "program": "dft", "known_error": "On alloys and other crystals with few anions or none in our tests, it missed measured formation enthalpies by 0.05 eV per atom and volumes by 1.5% on average. Its competing phases and elements may have used any of our builds. Put on one zero, their energies agreed within 0.13 meV per atom in nine of ten, but about one magnetic run in fifty ended in another state."}, "notes": ["A learned potential took the relaxation's first steps, and DFT finished it. No distortion of lower symmetry was looked for, except any that an order of spins or orbitals brings, so the crystal may be unstable against one.", "The hull is built from a list of measured and predicted phases of these elements, in the same method. Most of those were relaxed by a learned potential and then loosely by DFT, which in a few left the potential's cell as it was.", "In our tests the cohesive energies of 22 transition metals missed by 0.4 eV per atom on average, and a compound carries its elements' errors in proportion.", "The states at the Fermi level are averaged over about 0.1 eV.", "A label such as Ca1 counts that element's sites, in the structure's order.", "The formation energy is relative to fcc Ca, fcc Ag and diamond Ge.", "Our list of phases has no other structure of this formula, so none was compared."], "values": {"formation_energy_eV_per_atom": -0.377, "energy_above_hull_meV_per_atom": 96, "cohesive_energy_eV_per_atom": 3.13, "band_gap_eV": 0.0, "states_at_fermi_level_per_eV_per_atom": 0.65, "unenhanced_sommerfeld_coefficient_mJ_per_K2_per_mol_of_atoms": 1.52, "density_g_per_cm3": 5.08, "volume_Å3_per_atom": 24.08, "magnetic_order": "none", "dimensions_of_bonding": 3, "is_polar": false, "nearest_neighbours_Å": {"Ag–Ge": 2.61, "Ca–Ag": 3.11, "Ca–Ge": 3.11}, "neighbours": {"Ca1": "4 Ge (1 at 3.11, 2 at 3.16 and 1 at 3.49 Å), 7 Ag at 3.12 to 3.35 Å and 4 Ca (1 at 3.70, 1 at 3.79 and 2 at 3.95 Å)", "Ca2": "6 Ag at 3.11 to 3.35 Å, 2 Ge at 3.22 Å and 6 Ca (1 at 3.79, 1 at 3.91 and 4 at 3.95 Å)", "Ag1": "3 Ge (2 at 2.61 and 1 at 2.88 Å), 1 Ag at 2.94 Å and 6 Ca at 3.12 to 3.35 Å", "Ag2": "1 Ge at 2.67 Å, 1 Ag at 2.74 Å (Ge–Ag–Ag 115°) and 7 Ca at 3.11 to 3.35 Å", "Ge": "4 Ag (2 at 2.61, 1 at 2.67 and 1 at 2.88 Å) and 6 Ca at 3.11 to 3.49 Å"}, "lowest_mixture_of_other_formulas": [{"formula": "Ca6Ag3Ge5", "space_group": "Cm", "share_of_atoms": 0.509, "formation_energy_eV_per_atom": -0.612, "structure_is_from": "the Materials Project"}, {"formula": "CaAg2", "space_group": "Imma", "share_of_atoms": 0.436, "formation_energy_eV_per_atom": -0.28, "structure_is_from": "the Materials Project"}, {"formula": "Ca2Ge", "space_group": "Pnma", "share_of_atoms": 0.054, "formation_energy_eV_per_atom": -0.723, "structure_is_from": "the Materials Project"}], "energy_above_that_mixture_meV_per_atom": 96}, "structure": {"cell": {"a": 10.741, "b": 4.434, "c": 11.195, "beta": 115.4}, "sites": [["Ca", "4i", 0.0165, 0, 0.3422], ["Ca", "4i", 0.1974, 0, 0.1169], ["Ag", "4i", 0.3486, 0, 0.4446], ["Ag", "4i", 0.4868, 0, 0.1163], ["Ge", "4i", 0.2764, 0, 0.6645]], "relaxed_in": "r²SCAN", "before_relaxation": {"source": "a calculated one from the Alexandria database", "space_group": "C2/m", "cell": {"a": 10.816, "b": 4.462, "c": 11.285, "beta": 115.42}, "sites": [["Ca", "4i", 0.014, 0, 0.3414], ["Ca", "4i", 0.1957, 0, 0.1173], ["Ag", "4i", 0.3481, 0, 0.4451], ["Ag", "4i", 0.4828, 0, 0.1154], ["Ge", "4i", 0.2789, 0, 0.6653]]}}, "notes_on_the_results": {"notes": ["No lower state came from starting with parallel spins."]}, "run_times": {"relaxation_and_ground_state": ["The learned potential PET-MAD, first guess at the structure, which DFT may not use (10 atoms): 10 s on 4 vCPUs (AMD EPYC).", "r²SCAN single point, 2 runs (10 atoms): 19 s (128 k-points, light settings) and 30 s (50 k-points, spin-polarised) on 4 vCPUs (Intel Xeon).", "r²SCAN single point, 3 runs (10 atoms): from 11 s (128 k-points, spin-polarised, light settings) to 22 s (450 k-points) on 16 vCPUs (Intel Xeon), summing to 46 s.", "r²SCAN relaxation (10 atoms, 196 k-points, 5 steps): 22 s on 16 vCPUs (Intel Xeon).", "r²SCAN single point with band energies (10 atoms, 200 k-points, bands at 278 k-points): 33 s on 16 vCPUs (Intel Xeon).", "Together these used 31 vCPU-minutes."]}}